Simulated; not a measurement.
{"formula": "Ag2VO3F", "space_group": "P2_1/c", "property": "spin–orbit splittings at the band edges", "method": {"name": "r²SCAN with spin–orbit coupling", "program": "dft", "known_error": "In our tests on 11 semiconductors with no atom heavier than tellurium, r²SCAN's split-off energies were typically 5% under the measured ones (in Carrier and Wei, arXiv:cond-mat/0403409), while its gaps are usually too narrow, and its spin splittings have had only one test against measurement (Sakano et al., arXiv:1205.3005)."}, "notes": ["The bands, and so the gap, were made self-consistent with spin–orbit coupling, with no atom moved.", "The crystal has an inversion, which with time reversal keeps every level twofold, so no band's spins are split.", "Coordinates of k are in the reciprocal axes of the conventional cell.", "The remaining notes are on the crystal's structure and ground state.", "r²SCAN puts Cu's and Ag's filled d levels too high, so such a compound's gap is typically 0.8 to 1.5 eV too narrow, and can close."], "values": {"r²SCAN_gap_without_the_coupling_eV": 1.78, "r²SCAN_gap_with_the_coupling_eV": 1.75, "valence_top_at": "zone-boundary point k = (0.5, 0, −1)", "conduction_bottom_at": "near k = (0.42, 0, −0.67)", "valence_spin_splitting_meV": 0, "valence_spin_splitting_coefficient_α_eV_Å": 0, "conduction_spin_splitting_meV": 0, "conduction_spin_splitting_coefficient_α_eV_Å": 0}, "structure": {"cell": {"a": 5.614, "b": 10.415, "c": 13.689, "beta": 114.56}, "sites": [["Ag", "4e", 0.0808, 0.2456, 0.2741], ["Ag", "4e", 0.1647, 0.5259, 0.4092], ["Ag", "4e", 0.1768, 0.5486, 0.9343], ["Ag", "4e", 0.2622, 0.6991, 0.5859], ["V", "4e", 0.3878, 0.235, 0.0858], ["V", "4e", 0.4321, 0.5167, 0.2144], ["O", "4e", 0.1743, 0.1705, 0.9676], ["O", "4e", 0.1564, 0.6027, 0.1653], ["O", "4e", 0.3008, 0.107, 0.5948], ["O", "4e", 0.298, 0.7238, 0.4037], ["O", "4e", 0.3586, 0.1496, 0.1895], ["O", "4e", 0.3916, 0.0785, 0.8052], ["F", "4e", 0.2125, 0.5606, 0.7539], ["F", "4e", 0.4571, 0.1115, 0.3958]], "relaxed_in": "r²SCAN", "starting_structure": "a measured one from the Crystallography Open Database"}, "ground_state": {"method": "r²SCAN", "program": "dft", "energy_above_hull_meV_per_atom": 0, "magnetic_order": "none"}, "notes_on_the_results": {"notes": ["Without the coupling, neither edge is a threefold level that lies clear of the other bands, so no split-off energy is given."]}, "run_times": {"this_property": ["r²SCAN+SOC single point with band energies (56 atoms, 16 k-points, with a search for the band edges over many further k-points): 81 s on 16 vCPUs (AMD EPYC)."]}}